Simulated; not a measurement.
{"material": "LaRh₂ on AlGaN₂(000-1)", "family": "contacts to nitride semiconductors", "design": {"semiconductor": "AlGaN2", "face": "(000-1)", "contact": "LaRh2"}, "name": "LaRh₂ on AlGaN₂(000-1)", "semiconductor": "AlGaN2", "semiconductor_face": "(000-1)", "contact": "LaRh2", "contact_structure": "relaxed from COD 1539384", "contact_space_group": "Fd-3m", "spin": "none, so any magnetic order is left out", "terminating_element": null, "segregated_element": null, "method": "Periodic cells of alternating semiconductor and contact, each with two interfaces and its own orientation of the contact, which takes the strain. The learned potential PET-MAD chose each cell's endings and arrangement. Our DFT code then relaxed all but the semiconductor's middle in r²SCAN (PAW, 480 eV). A barrier joins r²SCAN's Fermi level to the bulk's HSE06 band edges through the electrostatic potential in that middle, with spin–orbit coupling in the valence edge. It is the named face's, and the interface energy is the mean of that face's and the opposite one's. The interface energy is against the bulk semiconductor and the strained contact, whose strain energy is the learned potential's, at the chemical potentials given, which are in the middle of any range that is left free, and against the pure element for any added atoms. That with no reservoir has each cell at the potentials that favour it least, of those that the two crystals allow with the difference between the two mixed elements held as given. A relaxation has settled once its forces are under 0.12 eV/Å and the next step promises under 0.03 eV, or once they are under 0.35 eV/Å and two steps have gained under 0.03 eV.", "check_against_measurements": {"summary": "This method failed its comparison with measurements on such contacts. Against published electron barriers of 13 contacts on GaN and AlN, it was 1.16 eV off (root mean square), though studies of n-type and p-type layers differ by more than that among themselves. Within one study, the difference between two contacts was 1.00 eV off, which is worse than the 0.42 eV of predicting none. AlGaN₂, BN, most compounds and interface energies are unchecked. That comparison came before the search was made to favour stoichiometric faces, and a rerun of most of its cases was still worse than predicting none. The calculated gaps of GaN and AlN are 3.15 and 5.61 eV, against a measured 3.43 (Liu et al., MRS Proceedings) and 6.02 (Physical Review B 82, 075208, 2010). So these values are this method's, and aren't known to be a real contact's.", "properties": {}}, "notes": ["across this face the ordered alloy is a stack of pure planes, and each face is tried with only three of its four endings, so which parent compound's layer the contact meets, and a surplus of up to a plane, needn't be a preference", "on this polar face the barrier is rough, as the potential's slope in the semiconductor's middle is followed in a straight line to the face", "every interface is clean and at 0 K; the search lets the outer 3 to 4 Å of each crystal mix, which for a reactive metal can take up most or all of the contact, as that may be only 11 Å thick", "the search is short and can miss the lowest arrangement, and the barriers have no image lowering or band bending", "the k-mesh is shifted to leave out the zone's centre, so states at a band's very edge aren't sampled; a negative barrier means that the Fermi level lies in the band, and its size is rough", "VASP supplied the band edges' small steps from the k-mesh to the true extrema, and the spin–orbit shift", "the two mixed elements' chemical potentials differ as the energies of formation of AlN and GaN do, or as nearly as the contact allows", "in choosing the cells, any more or less N than a stoichiometric face has was priced at whichever end of the semiconductor's range of chemical potentials favours it least", "AlGaN₂ is an ordered crystal, which stands for the alloy with equal parts", "the search could add or remove outer atoms, so the element that meets the contact needn't be the one that usually ends this face"], "caution": "Some of these results are doubtful; see the notes after them.", "electron_barrier_eV": 1.74, "hole_barrier_eV": 2.45, "hse06_band_gap_eV": 4.18, "interface_energy_J_per_m2": 1.33, "interface_energy_with_no_reservoir_J_per_m2": 2.59, "values_are": "means over the cells", "cells_without_a_result": 0, "barrier_standard_error_eV": 0.27, "barrier_standard_error_is": "from the 0.27 eV by which such a contact's cells usually scatter", "chemical_potentials_against_the_elements_eV": {"Al": -2.6, "Ga": -0.65, "N": -0.65, "La": -1.1, "Rh": -0.55}, "cells": [{"contact_face": "(111)", "contact_strains_percent": [0.7, 0.7], "area_angstrom2": 25.7, "formula": "Al12Ga12La9N26Rh13", "electron_barrier_eV": 1.74, "hole_barrier_eV": 2.45, "interface_energy_J_per_m2": 1.33, "rough_electron_barrier_at_the_opposite_face_eV": 0.86, "k_mesh": [6, 6, 1], "largest_force_eV_per_angstrom": 0.044, "relaxation_settled": true, "thickest_mixed_layer_angstrom": 1.9, "contact_atoms": 22, "contact_atoms_over_3.6_angstrom_from_the_semiconductors": 15, "structure_from_the_learned_potential": {"lattice_angstrom": [[4.718, 2.724, 0.0], [-4.718, 2.724, 0.0], [1.377, 1.271, 39.092]], "species": ["Rh", "Rh", "Rh", "La", "Rh", "La", "N", "N", "La", "Ga", "N", "N", "N", "Ga", "Ga", "Al", "Al", "Al", "N", "N", "N", "Ga", "Ga", "Ga", "N", "N", "N", "Al", "Al", "Al", "N", "N", "N", "Ga", "Ga", "Ga", "N", "N", "N", "Al", "Al", "Al", "N", "N", "N", "Ga", "Ga", "Ga", "N", "N", "N", "Al", "Al", "Al", "N", "N", "N", "La", "Rh", "La", "Rh", "Rh", "Rh", "La", "Rh", "La", "Rh", "Rh", "Rh", "La", "Rh", "La"], "cartesian_positions_angstrom": [[-1.451, 3.325, -15.573], [-3.798, 1.967, -15.574], [0.9, 1.992, -15.54], [-1.38, 0.478, -13.928], [1.733, 0.539, -13.375], [0.243, 3.108, -12.295], [-2.18, 1.841, -12.146], [0.088, 3.664, -10.072], [-2.746, 2.715, -10.207], [0.019, 3.611, -8.15], [-1.531, 2.72, -7.324], [1.562, 2.791, -7.261], [-0.03, 5.396, -7.29], [-1.546, 0.83, -8.205], [-3.162, 3.661, -7.317], [-1.511, 2.69, -5.402], [-0.056, -0.042, -5.379], [1.574, 2.797, -5.367], [-3.144, 3.628, -4.926], [-1.567, 0.911, -4.799], [-0.004, 3.628, -4.792], [-3.145, 3.632, -2.846], [-1.573, 0.908, -2.846], [0.0, 3.632, -2.846], [-1.573, 2.724, -2.178], [0.0, 0.0, -2.178], [1.573, 2.724, -2.178], [-1.573, 2.724, -0.286], [0.0, 0.0, -0.286], [1.573, 2.724, -0.286], [-3.145, 3.632, 0.286], [-1.573, 0.908, 0.286], [0.0, 3.632, 0.286], [-3.145, 3.632, 2.252], [-1.573, 0.908, 2.252], [0.0, 3.632, 2.252], [-1.573, 2.724, 2.919], [0.0, 0.0, 2.919], [1.573, 2.724, 2.919], [-1.571, 2.725, 4.807], [0.001, 0.0, 4.807], [1.574, 2.725, 4.807], [-3.146, 3.632, 5.392], [-1.572, 0.909, 5.392], [0.0, 3.632, 5.395], [-1.571, 0.911, 7.341], [1.569, 0.91, 7.341], [0.002, 3.632, 7.346], [1.578, 2.724, 8.024], [-1.577, 2.728, 8.024], [4.716, 2.725, 8.028], [-1.596, 2.762, 9.89], [1.608, 2.731, 9.893], [-0.017, 5.418, 9.897], [0.021, 3.62, 10.541], [1.55, 0.902, 10.563], [-1.574, 0.934, 10.56], [-0.031, 1.869, 12.42], [3.043, 1.931, 12.51], [-3.19, 1.869, 12.838], [-0.882, 3.278, 14.714], [-0.866, 0.502, 14.74], [1.528, 1.893, 14.767], [-3.228, 1.904, 16.324], [-0.087, 1.911, 16.928], [3.062, 1.907, 17.443], [0.693, 0.557, 19.128], [0.691, 3.285, 19.126], [-1.673, 1.921, 19.128], [3.033, 1.947, 20.784], [-3.254, 1.946, 21.328], [-0.11, 1.946, 21.884]]}, "structure_relaxed_in_r2scan": {"lattice_angstrom": [[4.718, 2.724, 0.0], [-4.718, 2.724, 0.0], [1.379, 1.341, 39.214]], "species": ["Rh", "Rh", "Rh", "La", "Rh", "La", "N", "N", "La", "Ga", "N", "N", "N", "Ga", "Ga", "Al", "Al", "Al", "N", "N", "N", "Ga", "Ga", "Ga", "N", "N", "N", "Al", "Al", "Al", "N", "N", "N", "Ga", "Ga", "Ga", "N", "N", "N", "Al", "Al", "Al", "N", "N", "N", "Ga", "Ga", "Ga", "N", "N", "N", "Al", "Al", "Al", "N", "N", "N", "La", "Rh", "La", "Rh", "Rh", "Rh", "La", "Rh", "La", "Rh", "Rh", "Rh", "La", "Rh", "La"], "cartesian_positions_angstrom": [[-1.487, 3.301, -15.651], [-3.847, 1.926, -15.622], [0.855, 1.94, -15.662], [-1.464, 0.509, -14.023], [1.666, 0.553, -13.46], [0.202, 3.045, -12.286], [-2.172, 1.89, -12.205], [0.097, 3.616, -10.086], [-2.81, 2.694, -10.267], [0.017, 3.6, -8.17], [-1.532, 2.73, -7.31], [1.559, 2.788, -7.254], [-0.019, 5.397, -7.291], [-1.544, 0.847, -8.231], [-3.155, 3.667, -7.387], [-1.52, 2.698, -5.41], [-0.048, -0.035, -5.394], [1.573, 2.787, -5.375], [-3.144, 3.63, -4.871], [-1.567, 0.912, -4.792], [-0.004, 3.632, -4.781], [-3.145, 3.632, -2.846], [-1.573, 0.908, -2.846], [0.0, 3.632, -2.846], [-1.573, 2.724, -2.178], [0.0, 0.0, -2.178], [1.573, 2.724, -2.178], [-1.573, 2.724, -0.286], [0.0, 0.0, -0.286], [1.573, 2.724, -0.286], [-3.145, 3.632, 0.286], [-1.573, 0.908, 0.286], [0.0, 3.632, 0.286], [-3.145, 3.632, 2.252], [-1.573, 0.908, 2.252], [0.0, 3.632, 2.252], [-1.573, 2.724, 2.919], [0.0, 0.0, 2.919], [1.573, 2.724, 2.919], [-1.571, 2.72, 4.816], [0.001, -0.006, 4.816], [1.574, 2.72, 4.817], [-3.145, 3.626, 5.383], [-1.57, 0.903, 5.383], [0.002, 3.626, 5.389], [-1.566, 0.898, 7.348], [1.571, 0.899, 7.348], [0.005, 3.62, 7.36], [1.584, 2.712, 8.004], [-1.576, 2.714, 8.004], [4.721, 2.714, 8.01], [-1.603, 2.746, 9.896], [1.609, 2.725, 9.902], [-0.004, 5.407, 9.912], [0.015, 3.604, 10.48], [1.554, 0.897, 10.532], [-1.559, 0.913, 10.53], [-0.028, 1.941, 12.423], [2.977, 2.129, 12.531], [-3.202, 1.937, 13.073], [-0.918, 3.352, 14.762], [-0.898, 0.595, 14.831], [1.488, 1.967, 14.855], [-3.276, 1.974, 16.483], [-0.132, 1.992, 17.007], [3.03, 1.973, 17.532], [0.641, 0.625, 19.19], [0.654, 3.347, 19.208], [-1.715, 1.99, 19.197], [2.995, 1.99, 20.852], [-3.298, 2.008, 21.394], [-0.139, 1.974, 21.909]]}}], "notes_on_the_results": {"notes": ["in its cell the two crystals have mixed, so the interface isn't abrupt: the barrier there is that of the mixed layer found, and not of the contact's own crystal and face, and the interface energy includes the heat of that reaction, as far as this thin cell and short search let it go", "the search could add or remove atoms at the chemical potentials given, as if from a reservoir, and the interface energy includes what that gained; had the two crystals been their only source, with pure elements left over or the alloy's proportions shifted, the same cells would give 2.59 J/m², or less if those elements reacted in turn"]}, "run_times": ["structure search with the learned potential PET-MAD (72 atoms): 590 s on 16 vCPUs (AMD EPYC).", "r²SCAN relaxation in our DFT code (72 atoms): 135 s on 16 vCPUs (AMD EPYC).", "r²SCAN single point in our DFT code (72 atoms): 158 s on 16 vCPUs (AMD EPYC)."]}